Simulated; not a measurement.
{"material": "amorphous SiO₂/largely crystalline HfO₂ with an oxide layer of 75% Tm and 25% Po", "family": "dipole layers between amorphous silica and largely crystalline hafnia", "design": {"dopant": "Po", "codopant": "Tm", "share": 75}, "added_cations_1e14_per_cm2": {"Po": 1.81, "Tm": 5.44}, "method": "Learned potentials made this structure. NEP89 quenched the two films, and PET-MAD relaxed them, and then, with every mass set to 25 u, melted the middle of the stack at 5000 K, held it at 3200 K for 4.5 ps, cooled it to 1400 K in 9 ps and then to 100 K, and relaxed it. r²SCAN in our DFT code at 500 eV (PAW, Γ point, dipole correction) then relaxed it for up to 12 steps, towards 0.12 eV/Å. Atoms tagged 0 stayed where the potentials put them, and those tagged 2 moved as one body. The undoped stacks' and crystalline oxides' values were calculated beforehand in our DFT code, with the same PAW files. A threshold shift is the vacuum step of a blank, which is the same stack with a layer of HfO₂, less this stack's. The learned potential is poor for open 4f shells, so it melted Lu in place of Tm, and only the DFT relaxation tells the two apart. There Tm is trivalent, with its 4f electrons held in the core, so their levels are left out of the gap.", "check_against_measurements": "This method missed its check: for six elements, differences between mean shifts were 0.32 V off, where 0.25 was allowed and predicting no change gives 0.44. That supports a large change's direction, and not its size. The other quantities are unchecked. No measured shift was compared for Po. No measured shift was compared for Tm.", "limits": "There is no silicon channel, gate metal or fixed charge, and the layer was put at the interface by hand. The potentials have no explicit long-range electrostatics. PET-MAD's energies favour large dipoles more than r²SCAN's do, so it probably exaggerates differences between layers. The slab's free faces can set its gap. The melt's height is fixed by an assumed volume for each oxide, which the added thickness mostly repeats.", "note": "This is one small glass. Its step scatters from glass to glass by 0.6 to 1.2 V, depending on the layer, so only the mean of many is a prediction. A state's shares are as our DFT code divides it among the atoms, and another division would give other shares.", "caution": "Some of these results are doubtful; see the notes after them.", "zero_of_the_shifts": "The blank only adds HfO₂ to HfO₂, which should shift nothing, yet its vacuum step lies 0.26 ± 0.05 V from that of the stack with no layer, for an unknown cause. So the zero of these shifts is unsure by about that much, and those from the blank were mostly more negative than the measured ones.", "threshold_shift_of_all_cells_V": {"mean": -0.529, "standard_error": 0.073, "cells": 125, "mean_from_the_stack_with_no_layer": -0.262}, "r2SCAN": {"vacuum_step_hafnia_less_silica_eV": -1.306, "slab_gap_eV": 3.317, "highest_filled_state_shares": {"Si": 0.0, "O": 0.95, "Hf": 0.04, "Tm": 0.01, "Po": 0.0}, "lowest_empty_state_shares": {"Si": 0.05, "O": 0.49, "Hf": 0.01, "Tm": 0.01, "Po": 0.45}, "threshold_shift_V": -0.086, "largest_force_left_eV_per_angstrom": 0.047, "dopants": {"Po": {"effective_coordination_number": 3.7, "oxygen_bond_angstrom": 2.107, "share_of_its_oxygens_on_Si": 0.38, "share_of_its_oxygens_on_Hf": 0.62}, "Tm": {"effective_coordination_number": 5.06, "oxygen_bond_angstrom": 2.204, "share_of_its_oxygens_on_Si": 0.57, "share_of_its_oxygens_on_Hf": 0.48}}, "Si_O_Si_bridges": 39, "oxygens_on_one_Si": 18, "O_O_bonds": 0}, "structure_from_the_learned_potentials": {"cell_angstrom": [10.5, 10.5, 29.0], "elements": "Si O O O O O O O O O Si Si O Si O O O O O Si O O Si Si Si O O Si O O O O O Si Si Si Si O O O Si O Si O O Si O Si O O O O O O O Si Si O O Si O Si Si O O Si O O O O O Si Hf Hf O Hf Hf O O O Hf O Hf O O O O O O O O O O O Hf Hf O O O O O O O O O O O Hf O O O Hf O Hf Hf O Hf O O Hf O Hf Hf O O Hf O O Hf O O Hf Hf O Hf O O O Hf O Hf O O Hf O Tm O O Tm O Tm O O O Tm O Tm Tm O O O O Po Po O", "tags": "010010000000111110100001100110100011110101010110101010110010011000011110111212122212222222211122112221121221121212111212122211122111212111121221111111111111111111111", "positions_angstrom": [[1.001, 0.464, 6.144], [0.802, 9.731, 10.224], [0.733, 9.462, 5.517], [10.414, 1.648, 5.803], [2.434, 9.557, 12.473], [9.079, 9.995, 8.481], [3.467, 5.588, 7.356], [7.79, 6.24, 5.156], [2.524, 7.428, 5.531], [0.857, 7.606, 7.469], [3.625, 1.691, 6.608], [9.263, 5.832, 5.739], [9.965, 10.129, 15.74], [3.028, 8.752, 13.773], [7.676, 8.709, 15.414], [0.005, 5.374, 12.201], [8.59, 6.934, 11.251], [1.061, 4.887, 7.706], [3.263, 7.169, 13.301], [0.24, 6.236, 8.099], [2.949, 3.075, 7.094], [9.174, 3.035, 7.836], [0.988, 7.881, 5.866], [10.146, 6.69, 11.255], [3.348, 4.106, 11.061], [4.939, 6.402, 5.208], [7.831, 2.153, 5.778], [10.025, 4.231, 13.225], [0.213, 6.425, 9.716], [4.55, 7.909, 7.288], [4.962, 1.688, 10.046], [6.599, 3.22, 7.836], [0.977, 0.293, 7.75], [2.572, 4.368, 7.969], [9.103, 8.844, 16.176], [0.037, 0.092, 9.072], [2.839, 5.614, 13.604], [7.262, 9.211, 10.366], [10.41, 6.859, 5.146], [6.701, 5.348, 13.05], [3.802, 6.824, 6.323], [7.66, 2.237, 9.972], [9.294, 2.764, 6.212], [7.961, 4.745, 9.583], [5.089, 1.95, 5.94], [5.758, 8.574, 10.603], [2.752, 4.175, 9.566], [7.906, 3.385, 8.813], [3.374, 3.503, 16.585], [3.947, 0.714, 7.841], [5.709, 7.863, 11.988], [9.305, 6.053, 7.363], [10.187, 1.455, 9.938], [6.349, 5.993, 7.318], [2.631, 5.106, 12.072], [5.068, 2.543, 11.387], [7.565, 9.588, 8.812], [6.233, 4.165, 5.381], [0.403, 7.962, 11.986], [6.339, 5.727, 5.711], [6.504, 0.295, 8.586], [4.972, 0.445, 9.063], [0.895, 9.514, 11.871], [2.498, 0.951, 5.696], [7.126, 8.416, 7.793], [6.422, 2.822, 6.249], [9.533, 4.225, 5.486], [3.441, 6.612, 16.425], [5.701, 7.196, 9.623], [3.465, 2.65, 11.81], [4.667, 9.59, 9.961], [5.906, 7.376, 8.023], [1.424, 5.367, 19.253], [0.424, 2.139, 19.629], [5.101, 5.234, 18.362], [8.668, 7.006, 23.425], [8.625, 5.271, 19.532], [1.664, 8.26, 21.841], [1.537, 3.178, 18.365], [1.667, 0.286, 22.035], [3.416, 9.672, 22.324], [5.166, 8.26, 21.843], [4.755, 5.079, 16.365], [10.42, 5.856, 23.848], [3.416, 3.05, 23.796], [8.667, 5.534, 22.039], [10.417, 8.296, 23.797], [5.165, 3.01, 21.839], [6.913, 3.048, 23.795], [6.916, 8.299, 23.8], [3.418, 0.609, 23.849], [2.639, 7.061, 19.437], [3.262, 4.486, 20.217], [5.469, 8.571, 18.117], [3.417, 4.421, 22.324], [10.417, 9.671, 22.327], [9.866, 7.384, 15.935], [10.249, 6.629, 19.536], [10.417, 3.048, 23.794], [6.916, 0.609, 23.854], [1.667, 3.011, 21.839], [9.284, 1.933, 18.776], [10.446, 4.182, 20.178], [3.417, 5.859, 23.852], [1.633, 5.481, 14.681], [8.666, 8.261, 21.843], [5.169, 0.285, 22.035], [1.333, 3.77, 16.028], [6.772, 0.57, 17.382], [5.166, 5.535, 22.036], [0.607, 3.208, 13.898], [6.916, 9.671, 22.329], [8.419, 1.788, 14.72], [1.668, 7.006, 23.423], [5.04, 3.763, 19.71], [4.185, 0.105, 17.195], [2.917, 1.58, 17.468], [8.666, 0.284, 22.04], [6.552, 3.852, 15.94], [5.167, 1.756, 23.423], [7.503, 6.899, 19.582], [8.666, 1.757, 23.424], [5.166, 7.006, 23.425], [6.915, 5.86, 23.849], [4.667, 1.986, 18.949], [5.572, 0.114, 18.818], [8.787, 8.905, 17.771], [10.417, 0.609, 23.85], [1.668, 1.758, 23.422], [8.482, 4.724, 17.681], [3.737, 9.387, 20.034], [1.696, 9.079, 19.469], [6.915, 4.422, 22.324], [10.38, 9.569, 20.21], [10.418, 4.422, 22.324], [1.082, 5.434, 17.287], [1.378, 8.577, 17.673], [1.897, 8.691, 14.889], [8.618, 8.549, 19.652], [1.669, 5.536, 22.033], [10.359, 1.292, 14.808], [3.413, 8.3, 23.794], [8.666, 3.01, 21.841], [1.55, 7.266, 16.23], [10.114, 2.805, 16.283], [6.918, 5.788, 11.012], [6.185, 2.174, 12.445], [6.988, 9.738, 20.131], [8.134, 2.422, 16.98], [1.741, 1.621, 15.858], [7.145, 3.439, 13.928], [1.778, 0.649, 18.96], [6.935, 4.243, 20.221], [8.99, 3.253, 12.301], [5.473, 6.873, 13.812], [9.006, 4.753, 14.382], [8.178, 5.925, 15.955], [5.767, 9.301, 16.093], [6.128, 6.585, 15.81], [4.523, 9.063, 14.359], [5.029, 4.2, 10.924], [0.034, 0.19, 12.688], [4.741, 7.4, 19.626], [8.755, 1.395, 11.433], [4.224, 5.041, 14.242]]}, "structure_after_r2SCAN": {"cell_angstrom": [10.5, 10.5, 29.0], "elements": "Si O O O O O O O O O Si Si O Si O O O O O Si O O Si Si Si O O Si O O O O O Si Si Si Si O O O Si O Si O O Si O Si O O O O O O O Si Si O O Si O Si Si O O Si O O O O O Si Hf Hf O Hf Hf O O O Hf O Hf O O O O O O O O O O O Hf Hf O O O O O O O O O O O Hf O O O Hf O Hf Hf O Hf O O Hf O Hf Hf O O Hf O O Hf O O Hf Hf O Hf O O O Hf O Hf O O Hf O Tm O O Tm O Tm O O O Tm O Tm Tm O O O O Po Po O", "tags": "010010000000111110100001100110100011110101010110101010110010011000011110111212122212222222211122112221121221121212111212122211122111212111121221111111111111111111111", "positions_angstrom": [[1.001, 0.464, 6.144], [0.745, 9.681, 10.212], [0.733, 9.462, 5.517], [10.414, 1.648, 5.803], [2.373, 9.54, 12.429], [9.079, 9.995, 8.481], [3.467, 5.588, 7.356], [7.79, 6.24, 5.156], [2.524, 7.428, 5.531], [0.857, 7.606, 7.469], [3.625, 1.691, 6.608], [9.263, 5.832, 5.739], [9.756, 10.021, 15.688], [2.909, 8.692, 13.72], [7.502, 8.591, 15.149], [-0.103, 5.315, 12.154], [8.547, 6.956, 11.215], [1.061, 4.887, 7.706], [3.146, 7.124, 13.209], [0.24, 6.236, 8.099], [2.949, 3.075, 7.094], [9.174, 3.035, 7.836], [0.988, 7.881, 5.866], [10.096, 6.66, 11.235], [3.282, 4.058, 11.054], [4.939, 6.402, 5.208], [7.831, 2.153, 5.778], [9.949, 4.156, 13.175], [0.193, 6.419, 9.712], [4.55, 7.909, 7.288], [4.943, 1.733, 9.984], [6.599, 3.22, 7.836], [0.977, 0.293, 7.75], [2.572, 4.368, 7.969], [8.883, 8.706, 15.998], [0.033, 0.087, 9.067], [2.709, 5.579, 13.538], [7.258, 9.23, 10.371], [10.41, 6.859, 5.146], [6.686, 5.352, 13.094], [3.802, 6.824, 6.323], [7.66, 2.219, 9.945], [9.294, 2.764, 6.212], [7.946, 4.742, 9.593], [5.089, 1.95, 5.94], [5.755, 8.585, 10.6], [2.744, 4.14, 9.55], [7.906, 3.385, 8.813], [3.197, 3.412, 16.484], [3.947, 0.714, 7.841], [5.696, 7.852, 11.972], [9.305, 6.053, 7.363], [10.193, 1.436, 9.954], [6.349, 5.993, 7.318], [2.502, 5.044, 12.02], [4.994, 2.505, 11.369], [7.565, 9.588, 8.812], [6.233, 4.165, 5.381], [0.368, 7.907, 11.989], [6.339, 5.727, 5.711], [6.504, 0.295, 8.586], [4.973, 0.453, 9.053], [0.832, 9.464, 11.852], [2.498, 0.951, 5.696], [7.126, 8.416, 7.793], [6.422, 2.822, 6.249], [9.533, 4.225, 5.486], [3.238, 6.525, 16.351], [5.702, 7.207, 9.619], [3.386, 2.587, 11.766], [4.668, 9.616, 9.978], [5.906, 7.376, 8.023], [1.16, 5.251, 19.137], [0.246, 2.017, 19.525], [4.842, 5.145, 18.292], [8.368, 6.837, 23.285], [8.342, 5.113, 19.429], [1.364, 8.091, 21.701], [1.35, 3.065, 18.269], [1.367, 0.116, 21.895], [3.117, 9.503, 22.184], [4.866, 8.091, 21.703], [4.566, 5.004, 16.285], [10.12, 5.687, 23.708], [3.116, 2.88, 23.656], [8.367, 5.364, 21.899], [10.117, 8.127, 23.657], [4.865, 2.84, 21.699], [6.613, 2.879, 23.655], [6.616, 8.129, 23.66], [3.118, 0.44, 23.709], [2.37, 6.932, 19.306], [2.976, 4.362, 20.09], [5.202, 8.455, 18.07], [3.117, 4.252, 22.184], [10.117, 9.502, 22.187], [9.684, 7.275, 15.759], [9.922, 6.529, 19.402], [10.117, 2.879, 23.654], [6.616, 0.44, 23.714], [1.367, 2.842, 21.699], [9.098, 1.807, 18.688], [10.178, 4.064, 20.048], [3.118, 5.689, 23.712], [1.481, 5.424, 14.576], [8.366, 8.091, 21.703], [4.869, 0.116, 21.895], [1.168, 3.671, 15.925], [6.58, 0.446, 17.329], [4.866, 5.366, 21.896], [0.523, 3.114, 13.831], [6.616, 9.502, 22.189], [8.297, 1.707, 14.649], [1.368, 6.836, 23.283], [4.757, 3.634, 19.591], [3.985, -0.021, 17.094], [2.727, 1.456, 17.369], [8.366, 0.115, 21.9], [6.388, 3.832, 15.829], [4.867, 1.587, 23.283], [7.192, 6.728, 19.475], [8.367, 1.587, 23.284], [4.866, 6.837, 23.285], [6.615, 5.69, 23.709], [4.421, 1.861, 18.842], [5.339, -0.006, 18.727], [8.428, 8.649, 17.571], [10.117, 0.44, 23.71], [1.368, 1.589, 23.282], [8.277, 4.586, 17.572], [3.437, 9.251, 19.948], [1.43, 8.954, 19.344], [6.615, 4.253, 22.184], [10.091, 9.408, 20.067], [10.118, 4.252, 22.184], [0.86, 5.333, 17.174], [1.091, 8.462, 17.556], [1.751, 8.621, 14.807], [8.363, 8.348, 19.491], [1.37, 5.367, 21.893], [10.239, 1.156, 14.738], [3.113, 8.13, 23.654], [8.366, 2.841, 21.701], [1.348, 7.168, 16.115], [9.985, 2.667, 16.223], [6.887, 5.78, 11.025], [6.102, 2.089, 12.408], [6.724, 9.554, 20.012], [7.995, 2.325, 16.894], [1.588, 1.492, 15.744], [7.065, 3.356, 13.856], [1.552, 0.523, 18.833], [6.654, 4.07, 20.085], [8.917, 3.175, 12.253], [5.364, 6.846, 13.773], [8.949, 4.636, 14.36], [7.969, 5.828, 15.841], [5.631, 9.113, 16.06], [5.912, 6.588, 15.822], [4.398, 8.982, 14.31], [4.966, 4.182, 10.984], [-0.043, 0.125, 12.673], [4.475, 7.261, 19.518], [8.719, 1.351, 11.373], [4.096, 5.005, 14.166]]}, "notes_on_the_results": {"known_limit": "Where our DFT code holds a lanthanide's 4f shell in the core, it uses pslibrary's PAW files with an added f projector. That projector was set by agreement with VASP, so a repeat in VASP isn't wholly independent. "}, "run_times": ["melt and quench of 2 cells with the learned potential PET-MAD, 64 runs (165 atoms): 2,279 to 7,648 s each on 4 vCPUs (AMD EPYC, Intel Xeon).", "r²SCAN relaxation in our DFT code, 127 runs (165 atoms): 363 to 1,879 s each on 16 vCPUs (AMD EPYC, Intel Xeon).", "HSE06 single point in our DFT code, 4 runs (165 atoms): 775 to 1,304 s each on 16 vCPUs (AMD EPYC, Intel Xeon)."]}